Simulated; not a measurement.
{"formula": "CaPdAl11", "space_group": "C2/m", "property": "Bader charges", "method": {"name": "r²SCAN, with Bader's analysis of the density", "program": "our DFT code", "known_error": "In our tests on over 100 crystals, our DFT code's and VASP's mean charges of an element differed by 0.01 e in the median, and by about 0.3 e at most, in perchlorates, where our DFT code's match a calculation with all the electrons."}, "notes": ["Sites are numbered by element in the order of the structure's list, and are given only where an element's atoms differ by 0.05 e or more.", "A Bader charge is not an oxidation state: in a salt it's usually smaller, and in an alloy it also counts how the atoms share the space.", "Our own script averages the atoms' charges, and gives any maximum of the density on a bond between two like atoms of a non-metal or metalloid to those atoms.", "Electrons between the atoms, as in an electride, count as an atom's unless the density has a maximum there."], "values": {"mean_charges_e": {"Ca": 1.34, "Pd": -2.7, "Al": 0.12}, "charges_of_unlike_sites_e": {"Al1": 0.39, "Al2": -0.12, "Al3": 0.03, "Al4": 0.27}, "mean_basin_volumes_Å3": {"Ca": 14.1, "Pd": 28.0, "Al": 16.5}}, "structure": {"cell": {"a": 5.196, "b": 12.772, "c": 7.188, "beta": 110.18}, "sites": [["Ca", "2a", 0, 0, 0], ["Pd", "2d", 0, 0.5, 0.5], ["Al", "2c", 0, 0, 0.5], ["Al", "4e", 0.25, 0.25, 0], ["Al", "8j", 0.1096, 0.3902, 0.2259], ["Al", "8j", 0.1736, 0.1773, 0.3553]], "relaxed_in": "r²SCAN", "starting_structure": "a calculated one from the Alexandria database"}, "ground_state": {"method": "r²SCAN", "program": "our DFT code", "energy_above_hull_meV_per_atom": 59, "magnetic_order": "none"}, "run_times": {"this_property": ["Our DFT code, r²SCAN single point with Bader charges (13 atoms, 450 k-points): 18 s on 16 vCPUs (AMD EPYC)."]}}